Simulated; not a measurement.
{"formula": "Sr2Ca3", "space_group": "Fdd2", "property": "Bader charges", "method": {"name": "r²SCAN, with Bader's analysis of the density", "program": "our DFT code", "known_error": "In our tests on over 100 crystals, our DFT code's and VASP's mean charges of an element differed by 0.01 e in the median, and by about 0.3 e at most, in perchlorates, where our DFT code's match a calculation with all the electrons."}, "notes": ["Sites are numbered by element in the order of the structure's list, and are given only where an element's atoms differ by 0.05 e or more.", "A Bader charge is not an oxidation state: in a salt it's usually smaller, and in an alloy it also counts how the atoms share the space.", "Our own script averages the atoms' charges, and gives any maximum of the density on a bond between two like atoms of a non-metal or metalloid to those atoms."], "caution": "Some of these results are doubtful; see the notes after them.", "structure": {"cell": {"a": 13.567, "b": 19.317, "c": 7.397}, "sites": [["Sr", "16b", 0.0306, 0.1979, 0], ["Ca", "8a", 0, 0, 0.0683], ["Ca", "16b", 0.041, 0.1005, 0.5241]], "relaxed_in": "r²SCAN", "starting_structure": "a calculated one from the Alexandria database"}, "values": {"mean_charges_e": null}, "ground_state": {"method": "r²SCAN", "program": "our DFT code", "energy_above_hull_meV_per_atom": 42, "magnetic_order": "ferromagnetic", "kind_of_order_is_decided_in_this_method": false}, "notes_on_the_results": {"notes": ["A run for this analysis departs from the ground state's: a moment differs by 0.94 μB. So one of the two isn't converged, or they are in different states. For that reason its figures, which follow, don't count as the crystal's values.", "Bader charges, in e, as each element's mean: Sr +0.68 and Ca −0.45.", "Where an element's atoms differ, their charges by site are: Ca1 −0.37 and Ca2 −0.50.", "The atoms' regions have mean volumes, in Å³, of: Sr 37.6 and Ca 55.7.", "The remaining notes are on the crystal's structure and ground state.", "The magnetic order is undecided, since a rougher run with opposed spins, which are slight within the atomic spheres, ended near or below parallel spins and wasn't followed up. DFT often gives a metal weak moments that the real one lacks, so this one's may not be real."]}, "run_times": {"this_property": ["Our DFT code, r²SCAN single point with Bader charges, 2 runs (10 atoms, 240 k-points, spin-polarised): 9.3 to 19 min each on 16 vCPUs (Intel Xeon)."]}}